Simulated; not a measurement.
{"formula": "C12H12FeO6", "space_group": "P2_1/c", "property": "magnetic ground state among collinear orders", "method": {"name": "r²SCAN+rVV10", "program": "dft", "known_error": "On insulators without a U in our tests, it told rightly whether a magnet has a net moment or is an antiferromagnet in 124 of 135, missed measured ordered moments by 0.4 μB on average, and gave an order to 9 of 22 that really have none. Its competing phases and elements may have used one too. Put on one zero, their energies agreed within 0.13 meV per atom in nine of ten, but about one magnetic run in fifty ended in another state."}, "notes": ["The moments are spins alone, and a site's is that within a sphere whose radius is about 0.4 of its atom's shortest bond.", "A label such as O3 counts that element's sites, in the structure's order.", "Without a U, the gap in r²SCAN+rVV10 of a compound with moments on an open d shell can be several times too narrow."], "caution": "Some of these results are doubtful; see the notes after them.", "structure": {"cell": {"a": 12.787, "b": 6.198, "c": 7.256, "beta": 93.32}, "sites": [["Fe", "2a", 0, 0, 0], ["H", "4e", 0.0823, 0.1008, 0.4106], ["H", "4e", 0.0796, 0.1199, 0.6266], ["H", "4e", 0.2437, 0.0778, 0.1126], ["H", "4e", 0.2969, 0.6059, 0.2083], ["H", "4e", 0.3659, 0.2133, 0.4662], ["H", "4e", 0.4594, 0.6501, 0.1454], ["C", "4e", 0.1466, 0.7506, 0.7533], ["C", "4e", 0.2532, 0.7448, 0.6932], ["C", "4e", 0.2946, 0.5626, 0.6258], ["C", "4e", 0.3989, 0.5356, 0.564], ["C", "4e", 0.4252, 0.1615, 0.9814], ["C", "4e", 0.4764, 0.6969, 0.5811], ["O", "4e", 0.0791, 0.2045, 0.5133], ["O", "4e", 0.0884, 0.5822, 0.7395], ["O", "4e", 0.1141, 0.5741, 0.3203]], "relaxed_in": "r²SCAN+rVV10", "starting_structure": "a measured one from the Crystallography Open Database"}, "values": {"magnetic_order": "ferromagnetic", "kind_of_order_is_decided_in_this_method": false, "net_moment_μB_per_formula_unit": 4.0, "magnetisation_T": 0.16, "site_moments_μB": {"Fe": 3.58, "O3": 0.04}, "list_of_orders": [{"order": "parallel spins", "energy_meV_per_magnetic_atom": 0}, {"order": "spins opposed in none of the Fe–Fe pairs at 4.77 Å, none at 6.20 Å and all at 12.79 Å", "energy_meV_per_magnetic_atom": 0.5}, {"order": "spins opposed in half of the Fe–Fe pairs at 4.77 Å, none at 6.20 Å and none at 12.79 Å", "energy_meV_per_magnetic_atom": 5.2}, {"order": "spins opposed in half of the Fe–Fe pairs at 4.77 Å, all at 6.20 Å and none at 12.79 Å", "energy_meV_per_magnetic_atom": 5.3}, {"order": "spins opposed in all of the Fe–Fe pairs at 4.77 Å, none at 6.20 Å and all at 12.79 Å", "energy_meV_per_magnetic_atom": 11.1}]}, "ground_state": {"method": "r²SCAN+rVV10", "program": "dft", "energy_above_hull_meV_per_atom": 169}, "notes_on_the_results": {"notes": ["By their coarse meshes of k-points, the list's energies can be several meV off.", "Its volume ends 7% smaller than in the measured structure from which it began.", "The magnetic order is undecided, since the lowest states are too close to rank with confidence. One of them has opposed spins and no net moment, and the values are for another.", "This is the lowest state found from 11 collinear starts. The list's distances and energies, per Fe, are from rougher runs with fewer k-points, on the structure relaxed from parallel spins. With the full k-points, and relaxed only where that promised a gain, the best other state lies 0.5 meV per Fe higher. The gap depends on the order: in r²SCAN+rVV10 and on the same k-points, another state, with opposed spins and no net moment, has a gap that is 0.11 eV wider. The list leaves out further states, from +5.8 up."]}}